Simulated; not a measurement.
{"formula": "W2O2(PO4)(P2O7)", "space_group": "P-1", "property": "surface energy and band edges", "of": {"face": "(0 1 0)", "terminations": ["O, with WO at 1.66 Å, 2 O (out of 3 O) at 1.83 Å, 2 O at 2.36 Å, P at 2.73 Å, P at 2.85 Å, half a plane of O at 3.22 Å and 3 O at 3.73 Å beneath it as cut", "half a plane of O, with O (out of 3 O) at 1.31 Å, WO at 1.68 Å, O at 1.85 Å, P at 2.13 Å, 2 O at 2.26 Å, P at 2.94 Å and O at 3.62 Å beneath it as cut"]}, "method": {"name": "r²SCAN+U (U = 3 eV on W) on a slab", "program": "dft"}, "notes": ["The cut isn't flat, but goes round some atoms.", "The cut breaks 3.8 W–O (1.93 to 2.12 Å) bonds per nm², for the two new faces together.", "The slab's two sides differ, so its energy and stress are their means, and any pair of numbers is in the order of the terminations.", "With a U, the d or f electrons at a face may have several states, and no other was sought.", "The slab is bare and stoichiometric. A learned potential (PET-OMat) chose its cut.", "The values leave out spin–orbit coupling.", "The remaining notes are on the crystal's structure and ground state.", "The gap in r²SCAN+U may be too narrow, but a U on Mo or W can also open a gap in a crystal that is really a metal.", "The magnetic orders were compared without spin–orbit coupling, which is strong on W, and can change which is lowest.", "r²SCAN+U can choose the wrong magnetic order, or give one to a crystal that really has none.", "A U can give moments to a compound with one d electron that really has none, as it does the metal SrVO₃, and VO₂, whose ions really pair."], "caution": "Some of these results are doubtful; see the notes after them.", "values": {"mean_surface_energy_J_per_m2": null, "ionisation_energy_eV": null, "electron_affinity_eV": null}, "structure": {"cell": {"a": 6.346, "b": 6.907, "c": 12.419, "alpha": 81.45, "beta": 87.1, "gamma": 76.13}, "sites": [["W", "2i", 0.1951, 0.1723, 0.1278], ["W", "2i", 0.2389, 0.1868, 0.6218], ["P", "2i", 0.1347, 0.3782, 0.354], ["P", "2i", 0.2614, 0.9912, 0.8785], ["P", "2i", 0.279, 0.7436, 0.3141], ["O", "2i", 0.0812, 0.8098, 0.3857], ["O", "2i", 0.0943, 0.5019, 0.6395], ["O", "2i", 0.1036, 0.8534, 0.875], ["O", "2i", 0.1614, 0.2135, 0.2784], ["O", "2i", 0.1442, 0.4206, 0.081], ["O", "2i", 0.2182, 0.1691, 0.7899], ["O", "2i", 0.2379, 0.2786, 0.4606], ["O", "2i", 0.237, 0.0645, 0.9901], ["O", "2i", 0.2713, 0.8669, 0.2021], ["O", "2i", 0.2833, 0.5191, 0.2936], ["O", "2i", 0.3297, 0.9354, 0.626], ["O", "2i", 0.4814, 0.7282, 0.3767], ["O", "2i", 0.4916, 0.8559, 0.8712]], "relaxed_in": "r²SCAN+U (U = 3 eV on W)", "starting_structure": "a calculated one from the Alexandria database", "slab": {"atoms": 108, "thickness_A": 19.9, "surface_cell": {"a": 6.35, "b": 12.42, "gamma": 92.9}}}, "ground_state": {"method": "r²SCAN+U", "program": "dft", "energy_above_hull_meV_per_atom": 1, "magnetic_order": "ferromagnetic", "kind_of_order_is_decided_in_this_method": false}, "notes_on_the_results": {"notes": ["As cut, the slab has an electric field inside, from a polar cut or from charge that passes between its sides, and it wasn't relaxed. Another termination of this face needn't have one. Such a field tilts a slab's levels, and makes its energy depend on its thickness. So its figures are unreliable, and none is given as a value.", "The remaining notes are on the crystal's structure and ground state.", "The magnetic order is undecided, since the lowest states are too close to rank with confidence.", "The gap depends on the order: in r²SCAN+U and on the same k-points, another state, with opposed spins and no net moment, has a gap that is 0.13 eV wider."], "on_the_method": {"known_error": "None applies, since it gives no value."}}, "run_times": {"this_property": ["The learned potential PET-OMat, first guess at the structure, which DFT may not use (36 atoms): 9 s on 4 vCPUs (Intel Xeon).", "The learned potential PET-OMat, screening and relaxations of candidate slabs, 5 runs: from 2.0 min (at most 96 atoms, 1 face) to 13 min (at most 200 atoms, 8 faces) on 16 vCPUs, summing to 31 min.", "r²SCAN+U relaxation in a fixed cell, 11 runs (spin-polarised): from 98 s (36 atoms, 24 k-points, 8 steps) to 15 min (108 atoms, 8 k-points, cell with vacuum, 12 steps) on 16 vCPUs, summing to 62 min.", "r²SCAN+U single point, 17 runs (spin-polarised): from 22 s (36 atoms, 24 k-points) to 63 min (108 atoms, 45 k-points, cell with vacuum) on 16 vCPUs, summing to 1.7 h.", "r²SCAN+U single point with band energies, 4 runs (spin-polarised): from 24 s (36 atoms, 18 k-points, bands at 1 k-point) to 9.9 min (108 atoms, 10 k-points, bands at 17 k-points, cell with vacuum) on 16 vCPUs, summing to 19 min.", "HSE06 single point with band energies, 2 runs (36 atoms, 18 k-points, bands at 3 k-points, spin-polarised): 72 s to 2.2 min each on 32 vCPUs (Intel Xeon).", "PBEsol+U single point, 2 runs (36 atoms, 6 k-points, spin-polarised): 18 to 20 s each on 4 vCPUs (AMD EPYC).", "PBEsol+U search for the lowest filling of the orbitals (36 atoms, 6 k-points, spin-polarised, light settings): 2.0 min on 4 vCPUs (AMD EPYC).", "HSE06 single point (36 atoms, 4 k-points, spin-polarised, cell with vacuum): 16 min on 16 vCPUs (Intel Xeon).", "HSE06 single point (72 atoms, 6 k-points, spin-polarised, cell with vacuum): 2.9 h on 32 vCPUs (Intel Xeon).", "Together these used 157 vCPU-hours.", "These runs were for 4 cuts of its faces together."]}}